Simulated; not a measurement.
{"series": "Loss of thf from Ti(thf)Z4 as a neutral molecule, in the gas", "what_changes": "the ligand Z, which stays", "about": "These values are gathered from the members' own records, and the series may have further members that aren't given here. A pair of members is compared in the methods that have both. The methods disagree on it if two put it in opposite orders, each by more than any stated margin, and it's otherwise too close to tell if one is within that margin. Signs are counted likewise. A percentage is null where the mean size is within the margin. Agreement between methods doesn't show that they're right.", "quantities": [{"quantity": "the reaction's enthalpy at 298 K, in kJ/mol", "methods_and_checks": ["Single points, in Gaussian bases, on PBE0-D3(BJ) structures, with shared vibrational and spin–orbit terms. CCSD(T) is in a triple-zeta basis, with MP2's correction to quadruple zeta. A member may never have been made. The check that follows covers only the members that are marked as within it. On 25 measured binding enthalpies of neutral ligands (mostly CO on transition metals, and amines and ethers on group 13), ωB97M-V is off by a mean of 13 kJ/mol (12%), and misses the marks that were set beforehand."], "members": [{"member": "TiF4(thf) (Z = F)", "ωB97M-V": 68.9, "PBE0-D3(BJ)": 62.0, "r²SCAN-D4": 68.4, "ωB97M(2)": 71.1, "CCSD(T)": 78.9}, {"member": "TiCl4(thf) (Z = Cl)", "ωB97M-V": 57.0, "PBE0-D3(BJ)": 51.2, "r²SCAN-D4": 53.4, "ωB97M(2)": 58.9, "CCSD(T)": 61.1}, {"member": "Ti(NMe2)4(thf) (Z = NMe2, dimethylamido)", "note": "In the lowest form found, thf is only loosely held, over 1.3 times the sum of the covalent radii from the centre.", "ωB97M-V": 21.5, "PBE0-D3(BJ)": 20.4, "r²SCAN-D4": 18.9, "ωB97M(2)": 20.0}, {"member": "Ti(OMe)4(thf) (Z = OMe, methoxo)", "ωB97M-V": 45.0, "PBE0-D3(BJ)": 34.8, "r²SCAN-D4": 42.2, "ωB97M(2)": 46.2, "CCSD(T)": 52.8}], "agreement": {"margin": 4.0, "all methods": {"on_each_member's_sign": {"agree": 4, "disagree": 0}, "on_each_pair's_order": {"agree": 6, "disagree": 0}}, "PBE0-D3(BJ) against ωB97M-V": {"on_each_member's_sign": {"agree": 4, "disagree": 0}, "on_each_pair's_order": {"agree": 6, "disagree": 0}, "mean_difference": -6.0, "mean_absolute_difference_as_percent_of_the_mean_size": 12.5, "mean_absolute_difference_in_changes_between_members_as_percent_of_their_mean_size": 18.4}, "r²SCAN-D4 against ωB97M-V": {"on_each_member's_sign": {"agree": 4, "disagree": 0}, "on_each_pair's_order": {"agree": 6, "disagree": 0}, "mean_difference": -2.38, "mean_absolute_difference_as_percent_of_the_mean_size": 4.9, "mean_absolute_difference_in_changes_between_members_as_percent_of_their_mean_size": 6.2}, "ωB97M(2) against ωB97M-V": {"on_each_member's_sign": {"agree": 4, "disagree": 0}, "on_each_pair's_order": {"agree": 6, "disagree": 0}, "mean_difference": 0.95, "mean_absolute_difference_as_percent_of_the_mean_size": 3.5, "mean_absolute_difference_in_changes_between_members_as_percent_of_their_mean_size": 7.7}, "CCSD(T) against ωB97M-V": {"on_each_member's_sign": {"agree": 3, "disagree": 0}, "on_each_pair's_order": {"agree": 3, "disagree": 0}, "mean_difference": 7.3, "mean_absolute_difference_as_percent_of_the_mean_size": 12.8, "mean_absolute_difference_in_changes_between_members_as_percent_of_their_mean_size": 24.7}}}, {"quantity": "the length of the bond that breaks, in Å", "methods_and_checks": ["Relaxed in PBE0-D3(BJ), in the DFT code. On 33 measured gas-phase bond lengths, PBE0-D3(BJ) is off by a mean of 0.009 Å (0.5%), and passes the marks that were set beforehand."], "members": [{"member": "TiF4(thf) (Z = F)", "PBE0-D3(BJ)": 2.222}, {"member": "TiCl4(thf) (Z = Cl)", "PBE0-D3(BJ)": 2.215}, {"member": "Ti(OMe)4(thf) (Z = OMe, methoxo)", "PBE0-D3(BJ)": 2.356}]}]}